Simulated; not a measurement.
{"formula": "CaNi(SO4)2", "space_group": "C2/m", "property": "band gap", "method": {"name": "HSE06, without phonons or spin–orbit coupling", "program": "dft", "known_error": "In our tests on 44 magnetic insulators of 3d metals, HSE06 missed the measured gap, mostly an edge of absorption, by 0.7 eV on average, and was usually too wide."}, "notes": ["Whether the gap is direct is judged in the zone of the magnetic cell, which is twice as large as the crystal's primitive cell and folds its bands.", "Excitations within a partly filled d shell can absorb light far below this gap.", "The remaining notes are on the crystal's structure and ground state.", "r²SCAN+U can choose the wrong magnetic order, or give one to a crystal that really has none."], "values": {"band_gap_eV": 5.63, "gap_type": "indirect, but nearly direct", "least_direct_gap_eV": 5.66, "sizes_of_the_largest_moments_within_atomic_spheres_μB": {"Ni": 1.75}}, "structure": {"cell": {"a": 7.978, "b": 5.217, "c": 6.996, "beta": 92.4}, "sites": [["Ca", "2a", 0, 0, 0], ["Ni", "2c", 0, 0, 0.5], ["S", "4i", 0.3636, 0, 0.7251], ["O", "4i", 0.248, 0, 0.5589], ["O", "4i", 0.2827, 0, 0.91], ["O", "8j", 0.0272, 0.2667, 0.2799]], "relaxed_in": "r²SCAN+U (U = 2.4 eV on Ni)", "starting_structure": "a calculated one from the Alexandria database"}, "ground_state": {"method": "r²SCAN+U", "program": "dft", "energy_above_hull_meV_per_atom": 15, "band_gap_eV": 4.33, "magnetic_order": "antiferromagnetic"}, "run_times": {"this_property": ["HSE06 single point with band energies (24 atoms, 24 k-points, bands at 5 k-points, spin-polarised): 52 s on 16 vCPUs (AMD EPYC)."]}}